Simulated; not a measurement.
{"formula": "Li2GeF6", "space_group": "P4_2/mnm", "property": "point defect", "of": {"defect": "Ni on Li's site"}, "method": {"name": "r²SCAN supercell at one k-point, searched from several starting structures in PBEsol, corrected for its size, and set against HSE06's band edges", "program": "VASP 6.6.1, with our DFT code for the band edges and the permittivity, and pydefect 0.10.1 for the correction", "known_error": "Twenty-nine levels of Ti to Cu, nearly all in tetrahedral semiconductors, were 0.2 eV from measured ones on average, but both in gaps of over 3.5 eV were 0.8 too high; formation energies were 0.5 eV off for Schottky and Frenkel pairs, nearly all in halides, and a like calculation of neutral oxygen vacancies was 0.8 eV off."}, "notes": ["Charges from +3 to −3 were calculated, in a supercell of 90 atoms whose images lie 9.9 Å apart. There, at one mean-value k-point, away from Γ, VASP relaxed 42 defect structures with PBEsol, and then, with r²SCAN, the best at each charge that the defect held. A relaxation stops, often at its first step in the second functional, once it is predicted to gain under 4 meV more in the first or 8 meV in the second, and that gain is counted. One that runs out of steps may have up to 50 meV left. The size correction (after Kumagai and Oba) uses a static permittivity of 5.6 to 6.3 by axis.", "Only the nearest neighbours are listed, so longer bonds may be left out.", "The remaining notes are on the crystal's structure and ground state.", "The gap of a halide in r²SCAN is typically 25 to 35% too narrow, by our tests."], "caution": "Some of these results are doubtful; see the notes after them.", "structure": {"cell": {"a": 4.558, "c": 8.756}, "sites": [["Li", "4e", 0, 0, 0.3384], ["Ge", "2a", 0, 0, 0], ["F", "4f", 0.2805, 0.2805, 0], ["F", "8j", 0.3096, 0.3096, 0.3493]], "relaxed_in": "r²SCAN", "starting_structure": "a calculated one from the Materials Project"}, "values": {"stable_charges": null, "transition_levels": null, "formation_energy_with_fermi_level_at_valence_band_top_eV": null, "formation_energy_with_fermi_level_in_mid_gap_eV": null}, "ground_state": {"method": "r²SCAN", "program": "our DFT code", "energy_above_hull_meV_per_atom": 0, "magnetic_order": "none"}, "notes_on_the_results": {"notes": ["The band edges are HSE06's, by our DFT code, 8.8 eV apart. Aligned by the mean electrostatic potential, HSE06's valence-band top lies 1.16 eV below r²SCAN's, and its conduction-band bottom 0.47 eV above r²SCAN's, whose gap is 7.19 eV with the supercell's settings. Unless it is said below, a deep level stays put while those edges move, so its depth changes by that edge's shift.", "The defect's levels aren't settled, since at a charge of −1 a run didn't finish or didn't settle.", "The study goes on without counting those runs of the defect, so none of the numbers below is settled. As the Fermi level rises through the gap, the defect's charge goes from +2 to +1, then 0, then −3. (+2/+1) lies 0.81 eV above the valence-band top and 8.00 eV below the conduction-band bottom. (+1/0) lies 6.89 eV above the valence-band top and 1.92 eV below the conduction-band bottom. (0/−3) lies 7.66 eV above the valence-band top and 1.15 eV below the conduction-band bottom. It takes more than one electron at once (negative U), and there the charge −1 lies 0.34 eV higher and −2 lies 0.15 eV higher.", "At a charge of +1, with two unpaired electrons and 90% of the atoms' spin on one Ni, it has 6 F at 1.99 to 2.01 Å, where Li had 6 F at 2.00 to 2.05 Å. At a charge of 0, with one unpaired electron and 89% of the atoms' spin on one Ni, it has 6 F at 2.04 to 2.23 Å, where Li had 6 F at 2.00 to 2.05 Å. At a charge of +2, with one unpaired electron and 79% of the atoms' spin on one Ni, it has 6 F at 1.83 to 2.02 Å, where Li had 6 F at 2.00 to 2.05 Å. At a charge of −3, with two unpaired electrons and 87% of the atoms' spin on one Ni, it has 6 F at 1.86 to 2.08 Å, where Li had 6 F at 2.00 to 2.05 Å.", "Formation energy, not settled: −0.20 eV with the Fermi level in mid-gap (−5.41 eV at the valence-band top and −1.18 eV at the conduction-band bottom), under the conditions of growth that favour the defect most, with chemical potentials, counted from the elements at 0 K, of −0.24 eV for Ni and −3.41 eV for Li, in equilibrium with solid NiF₂ from the Materials Project, solid Ni₅Ge₃ from the Materials Project and solid NiGeF₆ (structure by analogy). Where the energy is below zero, the defect would form until it had moved the Fermi level.", "At a charge of 0 the defect can capture a hole from the valence-band top, which frees 6.89 eV. Its luminescence isn't settled, since its levels aren't, so these numbers are only for information. The atoms then move, by 2.2 amu^½ Å in mass-weighted distance, and give 1.39 eV to phonons, so the emission peaks at 5.50 eV. Of that relaxation, 0.62 eV is the correction for the cell's size, mostly for the ions' polarisation beyond it. The motion and its forces are only those within the cell. By the forces that set off that motion, the phonons' mean energy is 59 meV, and so the Huang–Rhys factor is 23. That makes the band 0.68 eV wide at half its height in the cold, and 0.75 eV at 300 K. The two states' parabolas cross 5.4 eV up, which is the classical barrier to capture without light. Any error in HSE06's gap passes into these energies.", "At a charge of +3 and −1 at least one starting structure didn't settle, or rearranged the whole cell, and is left out. Where Ni has a partly filled d or f shell, its levels are less sure, since r²SCAN misplaces such a shell. The spin isn't settled, since with three unpaired electrons the charge of +2 lies only about 0.01 eV higher than with one; and with three unpaired electrons the charge of 0 lies only about 0.13 eV higher than with one. At a charge of +3 a state with two unpaired electrons lay lowest in PBEsol, but had some of its charge in a band. So the one that was kept, with no unpaired electrons, may be an excited state, and that charge more stable than it seems."]}, "run_times": {"this_property": ["Our DFT code, r²SCAN single point (18 atoms, 75 k-points): 6 s on 4 vCPUs (AMD EPYC).", "Our DFT code, HSE06 single point with band energies (18 atoms, 32 k-points, bands at 1 k-point): 19 s on 16 vCPUs (Intel Xeon).", "Our DFT code, r²SCAN single point with band energies (18 atoms, 128 k-points, bands at 4 k-points): 16 s on 4 vCPUs (Intel Xeon).", "Our DFT code, r²SCAN DFPT Γ-point phonons, permittivity and Born charges with their ground state (18 atoms, 75 k-points, further k-points of its own for the field's response): 36 s on 16 vCPUs (AMD EPYC).", "pydefect, finite-size charge corrections, 48 runs: 1 to 4 s each on 4 vCPUs, summing to 98 s.", "Its runs, timed or not, include those on the perfect crystal, and any on an element, but not those behind its hull of competing phases."]}}